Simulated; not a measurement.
{"formula": "BeAlSiO4(OH)", "space_group": "P2_1/c", "property": "the elastic constants, and the bulk, shear and Young's moduli", "method": {"name": "small strains, starting from the crystal as relaxed in revTPSS", "program": "VASP 6.6.1", "run_in": "revTPSS", "as_run": ["VASP strained the relaxed crystal, in revTPSS."], "in_general": "The cell is strained slightly along each independent direction, its atoms are relaxed, and the elastic constants are read from the stresses, in the ground state's own method and magnetic order. The moduli are Hill's means for a dense polycrystal at 0 K. They say how a perfect crystal gives at first, and nothing of when it yields or breaks. Our DFT code, VASP or ABINIT gives the forces and stresses, and our own scripts fit the constants to them. Outside our DFT code they also relax the atoms, and they correct VASP's stress for its cutoff."}, "notes": ["VASP strained the relaxed crystal, in revTPSS."], "structure": {"cell": {"a": 4.655, "b": 14.395, "c": 4.801, "beta": 100.24}, "sites": [["Be", "4e", 0.0431, 0.1988, 0.3281], ["Al", "4e", 0.458, 0.555, 0.2482], ["H", "4e", 0.5144, 0.2041, 0.4779], ["Si", "4e", 0.0365, 0.5999, 0.6758], ["O", "4e", 0.0281, 0.7002, 0.8422], ["O", "4e", 0.1518, 0.6227, 0.377], ["O", "4e", 0.263, 0.5317, 0.8815], ["O", "4e", 0.2902, 0.0532, 0.899], ["O", "4e", 0.3789, 0.168, 0.3421]], "relaxed_in": "revTPSS", "starting_structure": "a measured one from the Crystallography Open Database"}, "values": {"bulk_modulus_in_GPa": 146, "shear_modulus_in_GPa": 93, "Young's_modulus_in_GPa": 231}, "notes_on_the_results": {"notes": ["Elastic constants in GPa (atoms relaxed under strains of about 1%, x along a and y in the plane of a and b): C₁₁ = 276, C₁₂ = 81.2, C₁₃ = 97.3, C₂₂ = 241, C₂₃ = 75.0, C₃₃ = 305, C₄₄ = 100, C₅₅ = 106, C₆₆ = 77.9, C₁₅ = 15.6, C₂₅ = 15.2, C₃₅ = −10.0, C₄₆ = 12.1.", "A polycrystal, by Hill's mean: bulk modulus 146 GPa, shear modulus 93.3 GPa, Young's modulus 231 GPa, Poisson's ratio 0.24."]}, "run_times": {"this_calculation": ["The learned potential PET-OMat, finite-difference Hessian to precondition DFT's relaxation, 9 runs (36 atoms): 16 to 25 s each on 4 vCPUs (AMD EPYC), summing to 3.1 min.", "VASP, revTPSS relaxation in a fixed cell for the elastic constants, 5 runs (36 atoms, 72 k-points): from 5.1 min (2 steps) to 13 min (3 steps) on 16 vCPUs (AMD EPYC), summing to 52 min.", "VASP, revTPSS relaxation in a fixed cell for the elastic constants, 4 runs (36 atoms, 72 k-points): from 11 min (3 steps) to 21 min (7 steps) on 32 vCPUs (AMD EPYC), summing to 64 min.", "Together these used 48 vCPU-hours."]}}